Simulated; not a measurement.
{"formula": "SrV3O7", "space_group": "Pnma", "property": "electronic permittivity and Born charges", "method": {"name": "HSE06 perturbation theory, with the ions held, on the structure from r²SCAN+U (U = 1 eV on V), in its magnetic order and averaged over that order's domains", "program": "dft", "known_error": "In our tests of HSE06 on 15 magnetic insulators, beside four in which it gave no value or didn't finish, the electronic permittivity was typically 6% from the measured one, and no crystal's mean error was much over 10%, except in two compounds of Eu, whose values were 20 and 51% too high."}, "notes": ["The indices and the reflectance, at normal incidence, hold well below the gap and above the vibrations, and the polarisability is by Clausius and Mossotti's relation. A single permittivity is a mean over directions, and the single index and the reflectance follow from the mean electronic permittivity. The principal indices are listed lowest first, and the birefringence is their spread.", "Tensors have x along a and y in the plane of a and b, and a Born tensor is that of the atom at its site's listed position, with a row for each direction of the field. An element's sites are numbered in the structure's order.", "The structure's stability wasn't tested in HSE06.", "The remaining notes are on the crystal's structure and ground state.", "r²SCAN+U can choose the wrong magnetic order, or give one to a crystal that really has none.", "A U can give moments to a compound with one d electron that really has none, as it does the metal SrVO₃, and VO₂, whose ions really pair."], "values": {"electronic_permittivity": 3.46, "refractive_index": 1.86, "principal_refractive_indices": [1.844, 1.852, 1.884], "birefringence": 0.04, "reflectance_below_the_gap": 0.09, "electronic_polarisability_Å3_per_formula_unit": 16.2, "electronic_permittivity_tensor": [[3.4, 0, 0], [0, 3.55, 0], [0, 0, 3.43]], "born_charges_e": [{"site": "Sr", "mean": 2.74, "tensor": [[3.15, 0, 0.08], [0, 2.76, 0], [0.05, 0, 2.31]]}, {"site": "V1", "mean": 3.4, "tensor": [[2.84, 0, -0.04], [0, 4.38, 0], [-0.1, 0, 2.97]]}, {"site": "V2", "mean": 3.26, "tensor": [[3.14, -0.16, -0.04], [-0.44, 3.01, 0.03], [-0.05, 0.02, 3.61]]}, {"site": "O1", "mean": -1.4, "tensor": [[-2.49, 0, 0.16], [0, -0.78, 0], [0.17, 0, -0.94]]}, {"site": "O2", "mean": -1.51, "tensor": [[-2.65, 0.57, 0.07], [0.85, -1.13, -0.05], [0.09, -0.06, -0.74]]}, {"site": "O3", "mean": -2.05, "tensor": [[-1.13, -0.05, 0.14], [-0.14, -2.53, -0.4], [0.25, -0.43, -2.5]]}, {"site": "O4", "mean": -2.06, "tensor": [[-1.11, -0.03, -0.15], [-0.14, -2.53, 0.42], [-0.26, 0.49, -2.54]]}]}, "structure": {"cell": {"a": 10.918, "b": 10.471, "c": 5.28}, "sites": [["Sr", "4c", 0.0726, 0.25, 0.2207], ["V", "4c", 0.293, 0.25, 0.7261], ["V", "8d", 0.1897, 0.5177, 0.7312], ["O", "4c", 0.4417, 0.25, 0.7178], ["O", "8d", 0.0455, 0.5516, 0.7415], ["O", "8d", 0.2273, 0.1201, 0.4923], ["O", "8d", 0.2315, 0.1203, 0.9653]], "relaxed_in": "r²SCAN+U (U = 1 eV on V)", "starting_structure": "a calculated one from the Materials Project"}, "ground_state": {"method": "r²SCAN+U", "program": "dft", "energy_above_hull_meV_per_atom": 10, "magnetic_order": "antiferromagnetic"}, "run_times": {"this_property": ["HSE06 single point (44 atoms, 8 k-points, spin-polarised): 22 min on 16 vCPUs (Intel Xeon).", "HSE06 DFPT permittivity and Born charges with their ground state (44 atoms, 8 k-points, spin-polarised): 3.5 h on 16 vCPUs (Intel Xeon).", "Together these used 62 vCPU-hours."]}}